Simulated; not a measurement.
{"formula": "ScMgNiGa", "space_group": "F-43m", "property": "band gap", "method": {"name": "HSE06, without phonons or spin–orbit coupling", "program": "dft", "known_error": "In our tests HSE06 closed several narrow gaps, of up to 0.3 eV, and an optical one of 0.75 eV. A zero can also be false where the real crystal has a lower symmetry."}, "structure": {"cell": {"a": 6.377}, "sites": [["Sc", "4a", 0, 0, 0], ["Mg", "4b", 0.5, 0.5, 0.5], ["Ni", "4c", 0.25, 0.25, 0.25], ["Ga", "4d", 0.75, 0.75, 0.75]], "relaxed_in": "r²SCAN", "starting_structure": "a calculated one from the Alexandria database"}, "values": {"band_gap_eV": 0.0}, "ground_state": {"method": "r²SCAN", "program": "dft", "energy_above_hull_meV_per_atom": 126, "band_gap_eV": 0.0, "magnetic_order": "none"}, "run_times": {"this_property": ["HSE06 single point with band energies (4 atoms, 6×6×6 k-mesh, bands at 3 k-points): 13 s on 16 vCPUs (Intel Xeon)."]}}